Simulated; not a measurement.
{"formula": "BaAl(BO3)F2", "space_group": "P-62c", "property": "point defect", "of": {"defect": "O vacancy"}, "method": {"name": "r²SCAN supercell at one k-point, searched from several starting structures in PBEsol, corrected for its size, and set against HSE06's band edges", "program": "VASP 6.6.1, with our DFT code for the band edges and the permittivity, and pydefect 0.10.1 for the correction", "known_error": "Seven anion vacancies' levels were 0.6 eV from measured ones on average; formation energies were 0.5 eV off for Schottky and Frenkel pairs, nearly all in halides, and a like calculation of neutral oxygen vacancies was 0.8 eV off."}, "notes": ["Charges from +2 to −4 were calculated, in a supercell of 64 atoms whose images lie 9.8 Å apart. There, at one mean-value k-point, away from Γ, VASP relaxed 16 defect structures with PBEsol, and then, with r²SCAN, the best at each charge that the defect held. A relaxation stops, often at its first step in the second functional, once it is predicted to gain under 4 meV more in the first or 8 meV in the second, and that gain is counted. One that runs out of steps may have up to 50 meV left. The size correction (after Kumagai and Oba) uses a static permittivity of 8.7 to 9.3 by axis.", "The remaining notes are on the crystal's structure and ground state.", "The gap in r²SCAN is typically 20 to 30% too narrow, by our tests."], "caution": "Some of these results are doubtful; see the notes after them.", "structure": {"cell": {"a": 4.887, "c": 9.373}, "sites": [["Ba", "2a", 0, 0, 0], ["Al", "2c", "1/3", "2/3", 0.25], ["B", "2d", "2/3", "1/3", 0.25], ["O", "6h", 0.3829, 0.0555, 0.25], ["F", "4f", "1/3", "2/3", 0.0538]], "relaxed_in": "r²SCAN", "starting_structure": "a measured one from the Crystallography Open Database"}, "values": {"host_band_gap_eV": 8.3, "stable_charges": [2, 0, -1], "further_charges_may_be_stable": true, "transition_levels": [{"charges": "+2/0", "above_valence_band_eV": 3.91, "below_conduction_band_eV": 4.39}, {"charges": "0/-1", "above_valence_band_eV": 7.5, "below_conduction_band_eV": 0.8}], "formation_energy_with_fermi_level_at_valence_band_top_eV": {"+2": -5.8, "+1": -1.55, "0": 2.01, "-1": 9.52}, "formation_energy_with_fermi_level_in_mid_gap_eV": 2.01, "growth_for_these_energies": {"favours_the_defect": "most", "chemical_potentials_from_elements_at_0_K_eV": {"O": -4.43}, "in_equilibrium_with": ["solid BaF₂ from the Materials Project", "solid Al₂O₃ from the Materials Project", "solid B₆O from the Materials Project"]}, "opposite_growth": {"chemical_potentials_from_elements_at_0_K_eV": {"O": -1.1}, "in_equilibrium_with": ["O₂ gas at 1000 K and 1 bar"], "adds_to_formation_energy_eV": 3.33}, "unpaired_electrons": {"+2": 0, "0": 0, "-1": 1}, "capture_of_a_carrier": {"charge_before": 1, "captures": "hole", "zero_phonon_line_eV": 4.25, "relaxation_energy_eV": 3.37, "mean_phonon_energy_meV": 74, "huang_rhys_factor": 45.6, "classical_barrier_to_nonradiative_capture_eV": 0.06, "emission_peak_if_radiative_eV": null, "emission_width_at_300_K_eV": null}}, "ground_state": {"method": "r²SCAN", "program": "our DFT code", "energy_above_hull_meV_per_atom": 0, "magnetic_order": "none"}, "notes_on_the_results": {"notes": ["Aligned by the mean electrostatic potential, HSE06's valence-band top lies 0.91 eV below r²SCAN's, and its conduction-band bottom 0.21 eV above r²SCAN's, whose gap is 7.18 eV with the supercell's settings. Unless it is said below, a deep level stays put while those edges move, so its depth changes by that edge's shift.", "The level (+2/0) takes more than one electron at once (negative U), and there the charge +1 lies 0.34 eV higher.", "At a charge of +2, its nearest B (at first 1.37 Å away) moves about 0.35 Å outwards. At a charge of 0, its nearest B (at first 1.37 Å away) moves about 0.25 Å inwards. At a charge of −1, with one unpaired electron and 46% of the atoms' spin on one B, its nearest B (at first 1.37 Å away) moves about 0.3 Å inwards. At a charge of −3, with one unpaired electron and 57% of the atoms' spin on one Al, one B and one Ba, one F atom nearby moves 1.1 Å away from the site, and then has 1 B at 1.58 Å, while one other F atom moves 1.0 Å away from the site. At a charge of −4, one F atom nearby moves 1.1 Å away from the site, and then has 1 B at 1.56 Å, while one other F atom moves 1.1 Å away from the site.", "At a charge of −2 it or the atoms near it can rearrange, but the best such structure that was found misses being stable by 0.02 eV where it comes nearest: one F atom nearby moves 1.1 Å away from the site, and then has 1 B at 1.56 Å.", "At a charge of +1 the defect can capture a hole from the valence-band top, which frees 4.25 eV. The atoms then move, by 4.9 amu^½ Å in mass-weighted distance, and give 3.37 eV to phonons, so the emission peaks at 0.87 eV. Of that relaxation, 0.76 eV is the correction for the cell's size, mostly for the ions' polarisation beyond it. The motion and its forces are only those within the cell. By the forces that set off that motion, the phonons' mean energy is 74 meV, and so the Huang–Rhys factor is 46. That makes the band 1.18 eV wide at half its height in the cold, and 1.25 eV at 300 K. The two states' parabolas cross 0.06 eV up, which is the classical barrier to capture without light. Any error in HSE06's gap passes into these energies. This capture is at the level (+2/+1), 4.25 eV above the valence-band top and 4.06 eV below the conduction-band bottom. That isn't among the levels above, since the state at a charge of +1 misses being stable by 0.34 eV where it comes nearest. In that state, with one unpaired electron and 47% of the atoms' spin on one B, its nearest B (at first 1.37 Å away) moves by under 0.05 Å on average. Stiff modes rule the phonons' mean energy, so the Huang–Rhys factor is a lower bound. By these energies so much of what the capture frees goes to phonons that it would hardly give light, so its peak and width are only for information. The hole is taken from its band's edge, though by this method it first traps itself in this crystal, by 1.19 eV, which would lower the zero-phonon line by as much. In our tests in GaN, this method's emission peaks were 0.15 to 0.9 eV too low.", "At a charge of −3 or −4 the defect has more electrons than its kind usually holds. The extra electrons may be trapped on the host's atoms beside it, and no run shows whether they would be lower if trapped far away.", "At a charge of −3, but for the move of the conduction-band bottom to HSE06's, electrons are bound hardly more deeply than in the perfect crystal, if at all, and may lie on the host. So that charge isn't counted. Whether a charge more negative than −1 is stable isn't known, since that turns on an energy that this method can't give.", "These numbers aren't settled, and are only for information. With the Fermi level at the valence-band top, the formation energy came out at 17.43 eV at a charge of −2, 25.30 eV at −3 and 33.20 eV at −4. Counted from the valence-band top, the runs put the level (−1/−3) at 7.89 eV and the level (−3/−4) at 7.90 eV.", "F₂ and O₂ are taken as no richer than at 1000 K and 1 bar, and all else is at 0 K. With the Fermi level less than 2.90 eV above the valence-band top its energy is below zero, so it would form until it had pushed the Fermi level back.", "By this method, the last electron at a charge of −1 is bound hardly more deeply, if at all, than one that traps itself in the perfect crystal, which gains 1.10 eV with its self-interaction avoided. So it may belong or pass to the host, and that charge may not be stable. Only the nearest neighbours are listed, so longer bonds may be left out. HSE06 often makes so wide a gap too narrow, by a few tenths of an eV or, in the widest, by over 2 eV, so levels may lie further from one edge or both than is given, and one just inside the true gap may be missed. The edges' error also passes into the formation energies of charged states, and of those with a shallow or localised carrier.", "The remaining notes are on the crystal's structure and ground state.", "The crystal's relaxation began in space group P-6 with 16 atoms in the primitive cell, and ended within 0.03 Å of the higher symmetry of space group P-62c."]}, "run_times": {"this_property": ["Our DFT code, r²SCAN single point (16 atoms, 75 k-points): 14 s on 4 vCPUs (AMD EPYC).", "Our DFT code, HSE06 single point with band energies (16 atoms, 32 k-points, bands at 2 k-points): 30 s on 16 vCPUs (AMD EPYC).", "Our DFT code, r²SCAN single point with band energies (16 atoms, 108 k-points, bands at 4 k-points): 13 s on 4 vCPUs (AMD EPYC).", "Our DFT code, r²SCAN DFPT Γ-point phonons, permittivity and Born charges with their ground state (16 atoms, 75 k-points, further k-points of its own for the field's response): 26 s on 16 vCPUs (AMD EPYC).", "pydefect, finite-size charge corrections, 21 runs: 2 to 3 s each on 4 vCPUs, summing to 43 s.", "Its runs, timed or not, include those on the perfect crystal, and any on an element, but not those behind its hull of competing phases."]}}